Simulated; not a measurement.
{"formula": "Mg2Te3", "space_group": "C2/c", "property": "orbital make-up of the electronic states", "method": {"name": "r²SCAN+rVV10, with Löwdin's projections of the states", "program": "our DFT code", "known_error": "In our tests on 61 crystals, our DFT code and VASP agreed within 0.05 eV on a centre and 1 point on a share nine times in ten, but another choice of orbitals often changes a share by 10 to 60% of itself, and typically moves a centre by 0.1 eV, or by 0.3 for an early metal's d and 0.7 for a metal's p."}, "notes": ["Our DFT code projects the states on free atoms' orbitals, made orthogonal by Löwdin's method, and our own script averages over energy, so counts and shares are approximate.", "A shell's centre is the mean energy of the middle 80% of its filled states, over all its element's atoms, and its marks are the means around their 10% and 90% points. Its count includes its share of the bonds, so a formally empty shell has one too.", "Energies are from the valence-band top, and states are counted down to −17 eV. A shell may have gaps between its marks, so its centre is a mean and needn't be a level. Weight in a distant band can pull a mark far out, and the centre too.", "The shares of the highest filled and the lowest empty state are means over any states that are degenerate with them. Those within 0.3 eV can differ, since a flatter band nearby can outweigh that state.", "The rest of the states lies in shells that aren't named, such as most elements' outer s, or in no orbital, as between the atoms. Most metals' empty p shells aren't projected on, so their neighbours' counts and shares take in part of that weight.", "These states are calculated without spin–orbit coupling, which would split Te 5p.", "The remaining notes are on the crystal's structure and ground state.", "The gap in r²SCAN+rVV10 is typically 20 to 30% too narrow, by our tests."], "structure": {"cell": {"a": 11.907, "b": 6.109, "c": 8.158, "beta": 103.43}, "sites": [["Mg", "8f", 0.12, 0.1897, 0.1001], ["Te", "4e", 0, 0.8727, 0.25], ["Te", "8f", 0.1818, 0.4246, 0.4144]], "relaxed_in": "r²SCAN+rVV10", "starting_structure": "a calculated one from the Open Quantum Materials Database"}, "values": {"filled_shells": {"Te 5s": {"electrons_per_atom": 1.9, "centre_eV": -10.65, "lower_mark_eV": -12.0, "upper_mark_eV": -8.2}, "Te 5p": {"electrons_per_atom": 4.9, "centre_eV": -2.21, "lower_mark_eV": -4.3, "upper_mark_eV": -0.6}}, "shares_within_0.3_eV_of_the_valence_band_top_percent": {"Te 5p": 95, "Te 5s": 2, "the rest": 4}, "shares_within_0.3_eV_of_the_conduction_band_bottom_percent": {"Te 5p": 75, "Te 5s": 7, "the rest": 17}, "shares_of_the_highest_filled_state_percent": {"Te 5p": 95, "Te 5s": 2, "the rest": 3}, "shares_of_the_lowest_empty_state_percent": {"Te 5p": 56, "Te 5s": 17, "the rest": 27}}, "ground_state": {"method": "r²SCAN+rVV10", "program": "our DFT code", "energy_above_hull_meV_per_atom": 84, "magnetic_order": "none"}, "run_times": {"this_property": ["Our DFT code, r²SCAN+rVV10 single point with density of states (10 atoms, 100 k-points, 700-point k-mesh for the density of states): 25 s on 16 vCPUs (AMD EPYC)."]}}